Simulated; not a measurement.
{"material": "rutile TiO₂ with 2 Al for Ti and 1 O vacancy in 16 formula units, in the lowest arrangement found, as a (101) film at −2% biaxial strain", "wanted": "its permittivity, soft modes and gap, as a capacitor's dielectric", "series": ["rutile TiO₂ with 2 Al for Ti and 1 O vacancy in 16 formula units, in the lowest arrangement found, as a (hkl) film at −2% biaxial strain: the film's plane changes", "rutile TiO₂ with 2 Al for Ti and 1 O vacancy in 16 formula units, in the lowest arrangement found, as a (101) film under biaxial strain: the strain changes", "rutile TiO₂ with n times 2 Al for Ti and 1 O vacancy, in the lowest arrangement found, as a (101) film at −2% biaxial strain: the share changes"], "method": "Plane-wave PAW DFT in VASP 6.6.1 (a patched build, r10), at 0 K and without spin, in a neutral periodic cell, Ti₁₄Al₂O₃₁. It has a cutoff of 600 eV, mostly the GW potentials, a correction for Pulay stress, and 8 k-points, moved a quarter of a step off Γ. The learned potential PET-MAD relaxed all 44 distinct arrangements of the added and missing atoms, and the film keeps the stress-free cell's. It then searched for distortions from 33 shaken starts, and PBEsol relaxed its lowest minimum. The arrangements had two searches, of which the second and longer favoured symmetric ones, and replaced the first only if PBEsol put it 3 meV per formula unit lower. Each functional relaxed the atoms and the lattice itself, and went on downhill wherever a vibration at Γ was unstable, alone or with a strain, whose stiffness was taken from the learned potential. So only distortions with this cell's period were tried. The film is a bulk cell with no surfaces, which can stretch and shear out of its plane. Its strain is counted from the stress-free cell's lattice in the same functional, with the shear that its dopants' order gives it, and is positive in tension. Force constants are by central differences: along all 138 directions in PBEsol, and along the soft and polar ones (14 in r²SCAN+rVV10 and 14 in the LDA) in the others, with PBEsol's between the rest. Optical permittivities and Born charges are by perturbation theory, which VASP doesn't have for meta-GGAs. So each permittivity that is labelled r²SCAN+rVV10 has that functional's structure and forces, but PBEsol's optical part and Born charges on that structure. For fields of 1 MV/cm, the atoms are relaxed at fixed strain under the field's forces on their zero-field Born charges, with the symmetry that the field leaves. Gaps are on a finer mesh through Γ. A hybrid's is for the r²SCAN+rVV10 structure, as PBEsol's gap there plus the hybrid's change from it on a coarse mesh. The dielectric-dependent hybrid is PBE0 with its share of exact exchange set to 1 over PBEsol's mean optical permittivity there.", "definitions": "Permittivities are relative and at fixed strain, for one domain with classical ions at 0 K, and have no part from moving walls, hopping defects or carriers. a, b and c are the conventional axes of the ideal rutile structure, as this cell deforms them. Where it shears them, values along a, b and c are along the three perpendicular directions that lie nearest to them. A mean is a third of the trace. A numerical range is for every force constant being 0.1 eV/Å² stiffer or softer, and a permittivity is given as over a value where a direction that carries a dipole is too flat to resolve. The permittivity between two fields is the change in electric displacement over the change in field, each applied to the relaxed cell. An axis's soft mode is the lowest transverse vibration that gives at least a tenth of the ions' permittivity along it, or else the one that gives most. Where several give about a tenth, a slight change in the forces can change which that is. Even with no strain, a film's plane can split equal vibrations, and so their share. A negative frequency is an imaginary one. A polar distortion is one that allows a polarisation which the ions on their ideal sites wouldn't, and may be only a dopant's off-centring. Shifts are from the nearest ideal sites, less the anions' mean shift. Their polarisation has no part from the electrons, and includes that of the atoms that move around a dopant or vacancy, which isn't ferroelectricity. Space groups hold within 0.012 Å, and coordinations are Hoppe's effective ones. A cell's framework is the bonds of the cations on Ti's sites, up to 1.3 times each one's mean length. The cell counts as its phase while it keeps most of the ideal framework's bonds, gains few others, and keeps roughly its shape, so it may be tilted, distorted, or rebuilt around a dopant.", "known_errors": ["Against measurements, where the first method is judged by marks that were set beforehand. In these checks alone, a cell with any polar distortion counts as having a 1/ε of 0, since none of the measured crystals is ferroelectric.", "1/ε of rutile, anatase, SnO₂ and GeO₂ at room temperature, in r²SCAN+rVV10, PBEsol and the LDA: 7 values are off by a mean 27%, 31% and 21%, or with signs −23%, −31% and −19% (mark 20%). That misses.", "1/ε of rutile, titanates and BaZrO₃ under 50 K, in r²SCAN+rVV10, PBEsol and the LDA: 6 values are off by a mean 32%, 49% and 31%, or with signs −27%, −49% and −2.7% (mark 20%). That misses.", "1/ε between undoped oxides or their axes, in r²SCAN+rVV10, PBEsol and the LDA: 20 changes are off by 23%, 24% and 26% of their mean size (mark 50%); the sign is right in 20, 20 and 20 of 20 (mark 80%). That passes. Scored again afterwards, with each polar cell's own permittivity: 20 changes are off by 24%, 26% and 26% of their mean size; the sign is right in 20, 19 and 20 of 20.", "1/ε with doping or alloying, in rutile, perovskites and MgO, where Al in rutile has only a sign, in r²SCAN+rVV10, PBEsol and the LDA: 7 changes are off by 132%, 122% and 136% of their mean size (mark 50%); the sign is right in 8, 5 and 7 of 10 (mark 80%). That misses. Scored again afterwards, with each polar cell's own permittivity: 7 changes are off by 62%, 72% and 63% of their mean size; the sign is right in 8, 6 and 7 of 10.", "Anatase's soft mode under strain, with no measurement on strained rutile, in r²SCAN+rVV10, PBEsol and the LDA: 3 changes are off by 113%, 121% and 62% of their mean size (mark 50%); the sign is right in 3, 3 and 3 of 3 (mark 100%). That misses.", "SrTiO₃'s permittivity between ±1 MV/cm at room temperature, from a fit that is probably extrapolated, and which of two directions in rutile a field lowers more, in r²SCAN+rVV10, PBEsol and the LDA: 1 value is off by 39%, 54% and 17%, or with signs 39%, 54% and 17% (mark 30%); the sign is right in 1, 1 and 1 of 1 (mark 100%). That misses.", "Undoped oxides' soft modes at room temperature, in r²SCAN+rVV10, PBEsol and the LDA: 11 values are off by a mean 17%, 27% and 15%, or with signs −14%, −27% and −9% (mark 15%). That misses.", "Lattice constants from rutile to RuO₂, IrO₂ and SnO₂, in r²SCAN+rVV10, PBEsol and the LDA: 6 changes are off by 10%, 17% and 16% of their mean size (mark 20%); the sign is right in 6, 6 and 6 of 6 (mark 100%). That passes.", "Undoped oxides' lattice constants at room temperature, in r²SCAN+rVV10, PBEsol and the LDA: 12 values are off by a mean 0.2%, 0.3% and 1.2%, or with signs −0.2%, −0.3% and −1.2% (mark 0.5%). That passes.", "Undoped oxides' optical permittivity, which for the first method is PBEsol's on its structure, in r²SCAN+rVV10, PBEsol and the LDA: 7 values are off by a mean 15%, 16% and 15%, or with signs 15%, 16% and 15% (mark 10%). That misses.", "Undoped oxides' gaps, mostly optical ones, in HSE06, the dielectric-dependent hybrid, r²SCAN+rVV10, PBEsol and the LDA: 18 values are off by a mean 8%, 6%, 29%, 42% and 40%, or with signs −2.6%, 3.0%, −29%, −42% and −40% (mark 10%); 11 changes are off by 38%, 20%, 38%, 48% and 43% of their mean size (mark 50%); the sign is right in 10, 11, 10, 9 and 10 of 11 (mark 80%). That passes.", "Undoped rutile TiO₂ is much too soft here. Its permittivity in r²SCAN+rVV10 is about 270 along a and 440 along c, against a measured 90 and 167 at room temperature, and 115 and 251 at 4 K (Samara and Peercy). So it probably turns polar too readily with strain or dopants. In PBEsol even the stress-free crystal distorts, by its vibration at (½, ½, ¼), which the real one doesn't.", "A ferroelectric cell's permittivity is that of one frozen domain. So a dopant or strain that makes it more polar can lower it here, and yet raise it at room temperature, by bringing the Curie point nearer. No such permittivity has a check against measurements.", "A finer k-mesh moved a soft mode's force constant by up to 0.1 eV/Å² in rutile, anatase and SrTiO₃, which is about 3% of a permittivity of 100, and 30% of one of 1,000. Equivalent axes can differ by as much. Four cases were repeated whole on finer meshes, which moved their gaps by under 1%.", "In the first 63 repeats in Quantum ESPRESSO, with other potentials, PBEsol's 1/ε differed by a median 3%. Soft crystals differed more: KTaO₃'s permittivity was about 330 here and 2,500 there, and BaO's 109 and 75.", "A doped cell is one arrangement, and not an average over them. So the arrangement, and the cell's shape, can decide the sign of a change, and of a trend with the share.", "The learned potential slightly favours polar forms. Of the first 135 cells that were searched again from another seed, two ended lower, by 1 and 4 meV per formula unit. "], "doubts": ["Some of these results are doubtful; see the notes after them."], "static_permittivity_normal_to_the_film": {"r²SCAN+rVV10": 241, "PBEsol": 660, "LDA": 205}, "static_permittivity_along_a_b_c": {"r²SCAN+rVV10": [74.0, 68.7, 266], "PBEsol": [106, 91.0, 740], "LDA": [69.5, 64.7, 226]}, "mean_static_permittivity": {"r²SCAN+rVV10": 136, "PBEsol": 313, "LDA": 120}, "principal_static_permittivities": {"r²SCAN+rVV10": [55.9, 79.6, 273], "PBEsol": [64.9, 107, 770], "LDA": [55.9, 72.6, 232]}, "optical_permittivity_along_a_b_c": {"PBEsol on the r²SCAN+rVV10 structure": [6.36, 6.3, 7.65], "PBEsol": [6.33, 6.27, 7.64], "LDA": [6.41, 6.35, 7.69]}, "normal to the film": {"static_permittivity's_numerical_range": {"r²SCAN+rVV10": [217, 273], "PBEsol": [492, 1050], "LDA": [189, 226]}, "permittivity_between_fields_of_±1_MV_per_cm": {"r²SCAN+rVV10": 166, "PBEsol": 219, "LDA": 156}, "polarisation_gained_in_each_field_uC_per_cm2": {"r²SCAN+rVV10": [15.76, 13.45], "PBEsol": [23.14, 15.41], "LDA": [14.34, 13.19]}, "energy_stored_in_each_field_J_per_cm3": {"r²SCAN+rVV10": [6.66, 5.72], "PBEsol": [6.49, 5.72], "LDA": [6.36, 5.82]}}, "soft_mode_along_a_b_c_per_cm": {"r²SCAN+rVV10": [75, 75, 65], "PBEsol": [42, 54, 42], "LDA": [77, 97, 72]}, "its_share_of_the_ions'_permittivity": {"r²SCAN+rVV10": [0.18, 0.16, 0.5], "PBEsol": [0.2, 0.13, 0.89], "LDA": [0.17, 0.12, 0.32]}, "the_cell's_lowest_and_highest_optical_vibration_per_cm": {"PBEsol": [42, 901]}, "gap_eV": {"r²SCAN+rVV10": 2.33, "PBEsol": 1.96, "LDA": 1.94, "HSE06": 3.54, "dielectric-dependent hybrid": 3.33}, "dielectric-dependent_hybrid's_share_of_exact_exchange": 0.148, "space_group": {"r²SCAN+rVV10": "P1, whose arrangement is itself polar", "PBEsol": "P1, whose arrangement is itself polar", "LDA": "P1, whose arrangement is itself polar"}, "a_b_c_A": {"r²SCAN+rVV10": [4.522, 4.477, 2.956], "PBEsol": [4.533, 4.488, 2.948], "LDA": [4.492, 4.446, 2.928]}, "angles_deg": {"r²SCAN+rVV10": [90.0, 88.2, 88.9], "PBEsol": [90.0, 88.2, 88.9], "LDA": [90.0, 88.2, 89.0]}, "volume_per_formula_unit_A3": {"r²SCAN+rVV10": 29.9, "PBEsol": 29.97, "LDA": 29.22}, "mean_polar_shift_of_Ti_along_a_b_c_A": {"r²SCAN+rVV10": [0.032, 0.032, -0.001], "PBEsol": [0.031, 0.032, -0.009], "LDA": [0.032, 0.032, 0.0]}, "polarisation_of_the_ions'_shifts_by_formal_charges_uC_per_cm2": {"r²SCAN+rVV10": 7.5, "PBEsol": 7.5, "LDA": 7.6}, "as_a_film": {"normal_along_a_b_c": [0.54, 0.0, 0.84], "mean_stress_in_the_plane_GPa": {"r²SCAN+rVV10": -7.6, "PBEsol": -7.0, "LDA": -7.5}, "energy_over_the_stress-free_cell_meV_per_formula_unit": {"r²SCAN+rVV10": 28.0, "PBEsol": 25.8, "LDA": 27.2}}, "what_explains_them_in_r²SCAN+rVV10": {"by_element": {"Al": {"mean_bond_A": 1.887, "shortest_bond_A": 1.849, "coordination": 6.0, "largest_shift_A": 0.07, "mean_PBEsol_born_charge_along_a_b_c_e": [3.93, 3.9, 3.44]}, "Ti": {"mean_bond_A": 1.925, "shortest_bond_A": 1.754, "coordination": 5.6, "largest_shift_A": 0.42, "mean_PBEsol_born_charge_along_a_b_c_e": [5.65, 5.58, 7.08]}, "O": {"largest_shift_A": 0.2, "mean_PBEsol_born_charge_along_a_b_c_e": [-2.81, -2.77, -3.42]}}, "framework's_bonds": {"ideal": 93, "lost": 0, "new": 0}, "cations_on_the_sites_beside_each_anion_vacancy": ["Ti Ti Ti"], "valence_edge": {"over_the_mean_potential_at_the_oxygen_cores_eV": 122.78, "elements'_shares": {"O": 0.98}}, "conduction_edge": {"over_the_mean_potential_at_the_oxygen_cores_eV": 125.11, "elements'_shares": {"Ti": 0.95, "O": 0.05}}}, "changes": {"from": "rutile TiO₂ with 2 Al for Ti and 1 O vacancy in 16 formula units, in the lowest arrangement found, as a (101) film at 0% biaxial strain", "1000 over the static permittivity normal to the film": {"r²SCAN+rVV10": 2.7, "PBEsol": -2.5, "LDA": 1.9, "methods_agree_on_the_sign": "no"}, "1000 over the mean static permittivity": {"r²SCAN+rVV10": 4.6, "PBEsol": -2.6, "LDA": 3.2, "methods_agree_on_the_sign": "no"}, "the permittivity between fields of ±1 MV/cm normal to the film": {"r²SCAN+rVV10": -21.0, "PBEsol": -16.0, "LDA": -19.0, "methods_agree_on_the_sign": "yes"}, "the gap, in eV": {"r²SCAN+rVV10": 0.02, "PBEsol": -0.05, "LDA": 0.01, "HSE06": 0.03, "dielectric-dependent hybrid": 0.03, "methods_agree_on_the_sign": "no"}}, "r²SCAN+rVV10_structure": {"cell_A": [[4.651, 4.516, 5.986], [4.476, 4.521, -5.838], [-4.566, 4.438, -5.986]], "fractional_positions": {"Al": "0.1249 0.3669 0.9995; 0.3660 0.1240 0.9999", "Ti": "0.0076 0.0083 0.0001; 0.1208 0.8738 0.4967; 0.0013 0.4904 0.5113; 0.3699 0.6234 0.4974; 0.2459 0.2460 0.5004; 0.6237 0.3700 0.5033; 0.4896 0.0019 0.4878; 0.8731 0.1211 0.5026; 0.2689 0.7614 0.9996; 0.6317 0.9169 0.0005; 0.4756 0.4743 0.0010; 0.9200 0.6326 0.0004; 0.7615 0.2716 0.9999; 0.7456 0.7463 0.4996", "O": "0.0954 0.0949 0.5029; 0.2245 0.2723 0.7001; 0.4740 0.0147 0.7039; 0.0159 0.4724 0.2962; 0.1194 0.5882 0.0011; 0.2707 0.2230 0.3002; 0.1491 0.1500 0.9979; 0.3391 0.3378 0.0022; 0.5900 0.1179 0.0028; 0.0237 0.9655 0.8062; 0.2906 0.7246 0.8062; 0.1509 0.6481 0.5004; 0.3398 0.8503 0.4909; 0.5285 0.4869 0.8062; 0.2217 0.7712 0.1938; 0.4003 0.3977 0.5004; 0.5950 0.5956 0.5015; 0.7702 0.2208 0.8064; 0.4858 0.5288 0.1947; 0.6481 0.1508 0.4949; 0.8501 0.3398 0.5130; 0.7281 0.2950 0.1939; 0.9685 0.0275 0.1936; 0.7244 0.7707 0.7019; 0.9749 0.5230 0.6993; 0.5202 0.9726 0.2996; 0.4037 0.9109 0.9985; 0.7678 0.7201 0.2965; 0.8411 0.8413 0.0020; 0.9110 0.4056 0.9969; 0.8988 0.9005 0.4958"}}, "notes_on_the_results": {"doubts": ["In PBEsol a vibration that carries a dipole is so soft that the static permittivity normal to the film is uncertain by more than 20%.", "The functionals differ more than twofold on the static permittivity normal to the film.", "The dopants have one of several orientations to the film, the same at every strain. In the stress-free cell, PBEsol's permittivity is 254 normal to this plane, and 218 to 254 over the planes that are equivalent without dopants or distortions.", "In r²SCAN+rVV10, PBEsol and the LDA the cell is polar, so its permittivity may be a frozen ferroelectric's, and far from that at room temperature."]}, "run_times": ["a search with the learned potential PET-MAD, 2 runs (47 atoms): 110 to 302 s each on 16 vCPUs (AMD EPYC, Intel Xeon).", "a search with the learned potential PET-MAD (47 atoms): 489 s on 32 vCPUs (AMD EPYC).", "PBEsol relaxation in VASP, 7 runs (47 atoms): 377 to 1,021 s each on 32 vCPUs (AMD EPYC, Intel Xeon).", "PBEsol forces on displaced atoms in VASP, 36 runs (47 atoms): 895 to 2,629 s each on 32 vCPUs (AMD EPYC, Intel Xeon).", "r²SCAN+rVV10 relaxation in VASP, 4 runs (47 atoms): 1,136 to 1,825 s each on 32 vCPUs (AMD EPYC, Intel Xeon).", "PBEsol permittivity and Born charges by perturbation theory in VASP, 3 runs (47 atoms): 1,836 to 4,740 s each on 32 vCPUs (AMD EPYC).", "r²SCAN+rVV10 forces on displaced atoms in VASP, 14 runs (47 atoms): 743 to 1,734 s each on 32 vCPUs (AMD EPYC, Intel Xeon).", "r²SCAN+rVV10 relaxation under constant forces in VASP, 4 runs (47 atoms): 1,745 to 2,835 s each on 32 vCPUs (AMD EPYC, Intel Xeon).", "r²SCAN+rVV10 levels on a fine mesh in VASP (47 atoms): 1,421 s on 32 vCPUs (AMD EPYC).", "PBEsol relaxation under constant forces in VASP, 2 runs (47 atoms): 812 to 882 s each on 32 vCPUs (Intel Xeon).", "PBEsol levels on a fine mesh in VASP, 3 runs (47 atoms): 510 to 894 s each on 32 vCPUs (AMD EPYC).", "LDA relaxation in VASP, 2 runs (47 atoms): 741 to 993 s each on 32 vCPUs (AMD EPYC).", "LDA forces on displaced atoms in VASP, 6 runs (47 atoms): 435 to 1,333 s each on 32 vCPUs (AMD EPYC, Intel Xeon).", "LDA permittivity and Born charges by perturbation theory in VASP (47 atoms): 3,226 s on 32 vCPUs (AMD EPYC).", "LDA relaxation under constant forces in VASP, 2 runs (47 atoms): 520 to 746 s each on 32 vCPUs (AMD EPYC, Intel Xeon).", "LDA levels on a fine mesh in VASP (47 atoms): 827 s on 32 vCPUs (AMD EPYC).", "HSE06 single point in VASP, 2 runs (47 atoms): 1,633 to 1,776 s each on 32 vCPUs (AMD EPYC, Intel Xeon).", "dielectric-dependent hybrid single point in VASP (47 atoms): 1,589 s on 32 vCPUs (AMD EPYC)."]}